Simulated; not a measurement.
{"fragment": "CH2CH2OH", "formula": "C2H5O", "covered_by": "chd*, 3 in the cell, or 1.9 a nm²", "abbreviations": {"chd": "1,3-cyclohexadiene, C6H8"}, "face": "Ru(0001)", "about": "Part of a network of reactions for the thermal atomic layer deposition of Ru on itself. The slab was cut from the crystal at rev-vdW-DF2's lattice (a = 2.711, c = 4.276 Å), and is 6.4 Å thick, with its lowest 50% of atoms held. In rev-vdW-DF2's tests of this slab with Cl, CO and an adatom, a finer k-mesh than the energies' moved an energy of adsorption by up to 0.01 eV (0.5%), a wider cell (where the site was the same) by 0.01 eV (0.6%), and more held layers by 0.07 eV (3.3%), where the percentages are of those energies' mean size.", "method": "Plane-wave PAW DFT in our DFT code. rev-vdW-DF2 made the structures and vibrations, from starts that learned potentials proposed, and r²SCAN+rVV10, optB88-vdW and RPBE are single points on those structures. optB88-vdW is close kin to rev-vdW-DF2, so their agreement shows little. RPBE has no dispersion, so it binds large fragments too weakly, to the slab and to each other. A star marks what is adsorbed. Energies are electronic, with no zero-point energy unless they say so. PET-MAD ran with D3 dispersion. The slab is Ru100, with its lowest 50 atoms held, in a cell of 1.59 nm² by 22.5 Å, with a dipole correction. Its k-mesh is 2×2 shifted for structures and 3×3 shifted for energies, which are extrapolated from a Gaussian smearing of 0.2 eV. Each energy had a search for lower electronic states. rev-vdW-DF2's also tested for a magnet, and the other methods have spin only where it found one. In a bond or a structure the slab's atoms are marked (s) and the layer's (l), and z is from the slab's highest atom under the layer alone. Atoms count as bonded within 1.22 times the sum of their covalent radii plus 0.1 Å, and hollows of different stacking aren't told apart. Wavenumbers are with the slab held still, so by the reduced mass the stretch of a bond to one of its atoms is too low, by up to about half where that atom is much the lighter. The layer is held still too, so the stretch of a heavy atom's bond to one of its light atoms can be several times too low. The layer's copies are spectators, and whatever the equation names is added to them. Every structure has that same count, which stay whole on the slab but are arranged anew, and its energy is taken against the layer alone, as its own search arranged it, which needn't be the lowest way. What is added can squeeze the spectators into the rest of a small cell, which can cost more than on a wide face at this coverage. Only a metal atom that is added, bare or in a complex, may bond to spectators, and not if one of its ligands is their like. Any other bond to one counts as another species, and so as another step. Whether such a layer would form, or last at a process's temperature, isn't tested here.", "the_layer_alone_in_rev-vdW-DF2": {"copies_by_their_bonds": {"C to 1 Ru (×3); C to 2 Ru; H to 1 Ru": 3}}, "known_errors": ["Against 9 binding energies of H, O and small molecules on Ru, Rh and Ir, derived from measurements, the mean absolute error was 0.33 eV (29% of the mean size) in rev-vdW-DF2, 0.49 (43%) in r²SCAN+rVV10, 0.33 (29%) in optB88-vdW and 0.29 (25%) in RPBE. In rev-vdW-DF2, all of them were too strong. RPBE's error is mostly that of NH₃ and two alkanes, which it binds too weakly or not at all. In rev-vdW-DF2, 7 differences between them of over 0.2 eV (0.61 on average) were 25% off, and 100% had the right sign. So rev-vdW-DF2 missed our pass mark (0.2 eV and 25%, with differences under 50% off and 85% right in sign). Trends between faces are barely tested. No measured case had a halogen, a precursor or a large ligand, or was on Mo or a compound.", "That check is of clean faces. Among spectators only two values were checked, water's binding among O on Ru and CO's barrier to burning among O on Rh (with 0.44 of a layer, against the measured 0.5), and the mean absolute error was 0.18 eV (20% of the mean size) in rev-vdW-DF2, 0.33 (37%) in r²SCAN+rVV10, 0.18 (21%) in optB88-vdW and 0.27 (30%) in RPBE. These are too few for a pass.", "A lower arrangement may exist. A fragment that is no step's reactant has seldom had such a start.", "Of 161 random states and tops on covered faces, a search twice as long from another seed found one lower by over 0.1 eV for 29 (18%), by 1.12 eV at most, and only a higher one for 25. It found one for 1 of the 2 that had none.", "In 14 random cases with no spin in the narrower cells, VASP's r²SCAN+rVV10 gave the saddles' heights over their two ends within 0.008 eV of this program's on average (1.0% of their mean size), and 0.04 eV at worst."], "search": "The learned potential PET-MAD relaxed 73 starts, and then 32 changes to the lowest. Some were set aside, as a spectator broke up (11 starts); it broke up (3 starts); it bonded to a spectator (2 starts). Another learned potential relaxed the lowest again. DFT relaxed 4 of the proposed structures.", "reaction": "2 CH4(g) + H2O(g) → CH2CH2OH* + 2.5 H2(g)", "its_energy_eV": {"covered": {"rev-vdW-DF2": 1.44, "r²SCAN+rVV10": 1.61, "optB88-vdW": 1.38, "RPBE": 2.96, "range": "1.58 eV, 86% of their mean size (0.23 eV without RPBE)", "signs": "agree"}, "clean": {"rev-vdW-DF2": 1.19, "r²SCAN+rVV10": 1.17, "optB88-vdW": 1.22, "RPBE": 2.5}}, "rise_from_the_clean_face_eV": {"rev-vdW-DF2": 0.25, "r²SCAN+rVV10": 0.44, "optB88-vdW": 0.16, "RPBE": 0.45, "range": "0.29 eV, 89% of their mean size (0.28 eV without RPBE)", "signs": "agree"}, "in_rev-vdW-DF2": {"bonded": "C to 2 Ru; H to 1 Ru; O to 1 Ru", "bonded_on_the_clean_face": "C to 2 Ru; H to 1 Ru; O to 1 Ru", "bonds_to_the_slab_Å": {"C1–Ru(s)": [2.17, 2.45], "H3–Ru(s)": [1.97], "O7–Ru(s)": [2.27]}, "own_bonds_Å": {"C1–H2": 1.1, "C1–H3": 1.16, "C1–C4": 1.52, "C4–H5": 1.1, "C4–H6": 1.1, "C4–O7": 1.46, "O7–H8": 0.99}, "bader_charge_e": -0.31, "bader_charges_e": {"C1": -0.24, "H2": 0.01, "H3": -0.05, "C4": 0.45, "H5": 0.01, "H6": 0.02, "O7": -1.05, "H8": 0.54}, "work_function_eV": {"the_layer_alone": 3.68, "with_it": 3.75}, "wavenumbers_cm-1": "92 111 135 212 241 364 439 482 619 858 918 984 1062 1136 1217 1257 1333 1381 1429 2342 2900 2918 2973 3377", "to_the_nearest_spectators_Å": ["H2–H(l) 2.23", "O7–H(l) 2.48", "H3–H(l) 2.79"], "structure_Å": "C1 0.00 0.00 1.79; H2 0.28 -0.95 2.28; H3 -1.16 -0.07 1.80; C4 0.36 1.13 2.73; H5 -0.24 1.10 3.66; H6 1.43 1.09 2.98; O7 0.06 2.43 2.14; H8 0.89 2.96 2.09; Ru(s) -1.53 0.12 -0.12; Ru(s) 1.11 0.10 -0.08; Ru(s) -0.17 2.48 -0.12; H(l) -0.90 -2.84 2.23; H(l) -2.16 3.53 2.24; H(l) -3.85 0.16 2.51"}, "notes": ["Some of the clean face's values are from a cell of another width."], "run_times": ["a search for a fragment's layers with the learned potential PET-MAD (226 atoms): 4,389 s on 16 vCPUs (AMD EPYC).", "anneals by molecular dynamics, and relaxations with a learned potential, and not DFT (142 atoms): 111 s on one shared H100.", "relaxations with a learned potential, and not DFT, 2 runs (142 to 150 atoms): 1 to 2 s each on one shared H100.", "rev-vdW-DF2 relaxation of a slab in our DFT code, 8 runs (142 to 150 atoms): 220 to 942 s each on 16 vCPUs (AMD EPYC, Intel Xeon).", "rev-vdW-DF2 single point on a slab in our DFT code, with a search for lower electronic states, 5 runs (142 to 150 atoms): 122 to 1,234 s each on 16 vCPUs (AMD EPYC, Intel Xeon).", "a search for a fragment's poses with the learned potential PET-MAD (108 atoms): 520 s on 16 vCPUs (Intel Xeon).", "a search for a fragment's poses among spectators with the learned potential PET-MAD (150 atoms): 790 s on 16 vCPUs (Intel Xeon).", "r²SCAN+rVV10 single point on a slab in our DFT code, with a search for lower electronic states, 2 runs (142 to 150 atoms): 384 to 699 s each on 16 vCPUs (AMD EPYC, Intel Xeon).", "optB88-vdW single point on a slab in our DFT code, with a search for lower electronic states, 2 runs (142 to 150 atoms): 143 to 242 s each on 16 vCPUs (Intel Xeon).", "RPBE single point on a slab in our DFT code, with a search for lower electronic states, 2 runs (142 to 150 atoms): 108 to 170 s each on 16 vCPUs (AMD EPYC, Intel Xeon).", "rev-vdW-DF2 force constants of an adsorbate by finite differences in our DFT code, 2 runs (150 atoms): 851 to 1,099 s each on 16 vCPUs (AMD EPYC, Intel Xeon)."]}